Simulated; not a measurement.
{"formula": "ZrCoGa", "space_group": "P-62m", "property": "surface energy and work function", "of": {"face": "(1 0 -1 0)", "terminations": ["half a plane of Ga, with Co at 0.42 Å beneath it as cut", "half a plane of Ga, with ZrCoGa at 1.61 Å beneath it as cut"]}, "method": {"name": "r²SCAN on a slab", "program": "dft", "known_error": "In our r²SCAN tests on four faces of Fe and Ni, work functions were 0.25 to 1.0 eV too low, and Fe's mean surface energy matched measurement; other magnets' are untested."}, "notes": ["Those differ slightly, which adds to the error of any difference between the runs, and can by itself fail a check.", "The slab was started in the crystal's magnetic order, and no other was tried at the face.", "The surface stress is rough: in our test on one face of a metal, it went from 0.8 to 1.9 N/m with the mesh and the thickness.", "The moments are sizes, for each element's outermost atoms, however deep those lie. Each is within a sphere whose radius is about 0.4 of its atom's shortest bond, so a change in that bond at the face changes the value by that alone.", "The cut leaves half of one plane on each side, and a face that ends in a whole plane can have very different values.", "The slab's two sides differ, so its energy and stress are their means, and any pair of numbers is in the order of the terminations.", "The slab is bare and stoichiometric. A learned potential (PET-OMat) chose its cut and starting positions, from which r²SCAN relaxed it, with its middle held. A reconstruction may have been missed, and no other thickness was tried.", "The remaining notes are on the crystal's structure and ground state.", "r²SCAN puts the magnetic metals Cr, Fe and Co too low in energy beside many of their compounds, so one that has been made can seem unstable, most of all where that element is among its competing phases.", "r²SCAN can give a metal moments that are too large, or that the real one lacks, and can choose the wrong order."], "caution": "The crystal's structure or ground state is in some doubt; see the notes after the results.", "values": {"mean_surface_energy_J_per_m2": 2.12, "work_function_eV": [4.28, 4.25], "mean_tensile_surface_stress_averaged_over_directions_N_per_m": 1.5, "outer_atoms_move_out_from_slab_middle_A": [{"Ga": 0.0}, {"Ga": -0.34}], "moment_within_spheres_of_topmost_atoms_μB": [{"Co": 1.52}, {"Co": 1.24}], "their_moment_within_spheres_in_the_crystal_μB": [{"Co": 0.97}, {"Co": 0.95}]}, "structure": {"cell": {"a": 7.006, "c": 3.277}, "sites": [["Zr", "3f", 0.3998, 0, 0], ["Co", "1a", 0, 0, 0], ["Co", "2d", "1/3", "2/3", 0.5], ["Ga", "3g", 0.7348, 0, 0.5]], "relaxed_in": "r²SCAN", "starting_structure": "a calculated one from the Materials Project", "slab": {"atoms": 36, "thickness_A": 12.1, "surface_cell": {"a": 3.28, "b": 14.01, "gamma": 90.0}}}, "ground_state": {"method": "r²SCAN", "program": "dft", "energy_above_hull_meV_per_atom": 5, "magnetic_order": "ferrimagnetic", "kind_of_order_is_decided_in_this_method": false}, "notes_on_the_results": {"notes": ["The cut breaks 21.8 Zr–Ga (2.86 to 2.97 Å), 13.1 Co–Ga (2.48 to 2.61 Å) and 13.1 Zr–Co (2.70 to 2.80 Å) bonds per nm², for the two new faces together.", "Another cut of this face gives 2.07 J/m², as the mean of its two sides.", "Another cut of this face gives 2.1 J/m².", "The remaining notes are on the crystal's structure and ground state.", "The magnetic order is undecided, since most of the net moment is that of Co spins, alone or in chains or layers, on which the other spins' couplings largely cancel, and no order was obtained that differs only in that these alternate."]}, "run_times": {"this_property": ["The learned potential PET-OMat, first guess at the structure, which DFT may not use (9 atoms): 7 s on 4 vCPUs (Intel Xeon).", "The learned potential PET-OMat, screening and relaxations of candidate slabs, 3 runs (at most 96 atoms): from 48 s (1 face) to 2.7 min (10 faces) on 16 vCPUs, summing to 5.7 min.", "r²SCAN relaxation in a fixed cell (45 atoms, 25 k-points, spin-polarised, cell with vacuum, 8 steps): 11 min on 16 vCPUs (Intel Xeon 6975P-C).", "r²SCAN single point (45 atoms, 49 k-points, spin-polarised, cell with vacuum): 88 min on 16 vCPUs (Intel Xeon).", "r²SCAN single point (9 atoms, 1,615 k-points, spin-polarised): 15 min on 4 vCPUs (Intel Xeon Platinum 8488C).", "r²SCAN single point (9 atoms, 1,372 k-points, spin-polarised): 1.7 min on 16 vCPUs (AMD EPYC).", "r²SCAN relaxation in a fixed cell, 5 runs (spin-polarised, cell with vacuum): from 2.0 min (18 atoms, 66 k-points, 6 steps) to 13 min (72 atoms, 18 k-points, 8 steps) on 16 vCPUs (AMD EPYC), summing to 24 min.", "r²SCAN single point, 8 runs (spin-polarised): from 78 s (9 atoms, 1,496 k-points) to 14 min (72 atoms, 45 k-points, cell with vacuum) on 16 vCPUs (AMD EPYC), summing to 33 min.", "Together these used 44 vCPU-hours.", "These runs were for 6 cuts of its faces together."]}}